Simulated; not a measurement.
{"formula": "RbDyCdBr6", "space_group": "P-31c", "property": "band gap", "method": {"name": "HSE06, without phonons or spin–orbit coupling", "program": "our DFT code"}, "notes": ["Real 4f levels can lie within the gap, and absorb light below it.", "The remaining notes are on the crystal's structure and ground state.", "Dy is calculated as trivalent, with its 4f electrons held in the core, so their moment and levels are left out. Its PAW file is pslibrary's, regenerated with an added f projector that was set by agreement with VASP."], "structure": {"cell": {"a": 7.207, "c": 14.478}, "sites": [["Rb", "2b", 0, 0, 0], ["Dy", "2c", "1/3", "2/3", 0.25], ["Cd", "2d", "2/3", "1/3", 0.25], ["Br", "12i", -0.0015, 0.3751, 0.1379]], "relaxed_in": "r²SCAN+rVV10", "starting_structure": "a calculated one from the Alexandria database"}, "values": {"band_gap_eV": 4.67, "gap_type": "direct", "valence_top_at": "Γ", "conduction_bottom_at": "Γ", "least_direct_gap_eV": 4.67}, "ground_state": {"method": "r²SCAN+rVV10", "program": "our DFT code", "energy_above_hull_meV_per_atom": 31, "band_gap_eV": 3.99, "magnetic_order_without_4f_moments": "none"}, "notes_on_the_results": {"on_the_method": {"known_error": "In our tests on ten ionic halides to which it gave 4 to 6 eV, HSE06 was 1.1 to 2.6 eV narrower than the measured band gap."}}, "run_times": {"this_property": ["Our DFT code, HSE06 single point with band energies (18 atoms, 12 k-points, bands at 3 k-points): 69 s on 16 vCPUs (AMD EPYC)."]}}